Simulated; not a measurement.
{"formula": "Al2O3", "crystal": "Al2O3", "space_group": "R-3c", "property": "how much a point defect lowers the lattice thermal conductivity", "of": {"defect": "a vacancy on Al's site", "site": "12c (0, 0, 0.1482)", "charge": -3, "unpaired_electrons": 0, "masses_amu": {"Al": 27.0}, "1e20_per_cm3_as_percent_of_the_atoms": 0.085}, "series": ["Defects on Al's site in Al2O3, at a charge of −3, as scatterers of heat", "A vacancy on Al's site in Al2O3, at each charge, as a scatterer of heat", "A vacancy on Al's site in different crystals, at a charge of −3, as a scatterer of heat"], "method": {"programs": "VASP 6.6.1 for the forces, phono3py 4.13 for three-phonon scattering and the Boltzmann equation, FourPhonon 1.3 for four-phonon scattering, and our own scripts for the sum over the three lowest branches, isotope scattering (by Tamura's formula), relaxations, force constants and T-matrix", "steps": ["The defect was relaxed in r²SCAN from only 3 starting structures, which ended within 0.01 eV of each other, and the lowest was kept, so a lower structure may have been missed. Its charge and spin were chosen to give a closed shell, and we haven't checked that this charge is the stable one at any Fermi level.", "It was relaxed in r²SCAN in supercells of 80 and 160 sites, and from r²SCAN's structure in HSE06 and in PBEsol in 80, each at that method's own lattice constants, in a uniform background charge. Its distances and stretching constants are given for the large supercell in r²SCAN, and for the small one in the other two.", "In each of those, force constants were calculated for the first neighbours of the vacant site, and for any far-moved or spin-bearing atoms and their neighbours, by moves of ±0.02 Å, with symmetry used for equivalent atoms. In r²SCAN's small supercell that was done for the nearest 10 atoms, out to about the second neighbours, and every method takes the outer ones' part from there. HSE06 and PBEsol take the change from the small supercell to the large one from r²SCAN. Further out, to about 8 Å, the change in the force constants comes from the defect's strain and the pure crystal's third-order constants.", "Each phonon's rate of scattering is the T-matrix's, which holds to all orders for one defect in an endless crystal (after Mingo and others, 2010). It's averaged over the defect's orientations, multiplied by the concentration, and added to the phonon's other rates. A rate that is given for a frequency is a weighted mean over the phonons within about 12% of it, each scaled to it as the fourth power (or within about 20% and as the square, for the pure crystal's). So near a sharp resonance it can be far from the rate at that very frequency. Mass and bonds interfere, so their separate parts don't add up to the whole. A resonance here is a frequency at which one scattering channel's phase shift rises through an odd multiple of π/2, where that channel scatters as strongly as it can. It may be sharp or very broad, and is counted only if the shift goes on by at least 0.1π before it falls back. The shifts are found with the crystal's spectrum smoothed over about 0.2% of its highest frequency, so a resonance that needs a sharper feature of that spectrum, such as a flat band's edge, isn't counted. In 200 tests on coarser grids of frequencies and wavevectors, 96% gave the same result within 3%. In the others the lowest resonance moved by up to 60%, or was found on only one grid.", "The pure crystal was relaxed in each method, at 0 K and with no thermal expansion. HSE06's was relaxed in r²SCAN with the hybrid's change in the forces and stress added, as found in a supercell of 80 atoms.", "Its harmonic force constants come from moving each atom by ±0.02 Å, in r²SCAN in a supercell of 160 atoms. HSE06's and PBEsol's are those, plus the method's own difference from r²SCAN in 80 atoms. Each supercell has one k-point, away from Γ, and a cutoff of 420 eV. The dipoles' long-range part has VASP's Born charges in PBEsol, and the electronic permittivity in r²SCAN from our DFT code. It's multiplied by 1.01 in HSE06 and 0.92 in PBEsol, as fitted to their distant force constants.", "Its third- and fourth-order constants were fitted to the forces in small, randomly shaken supercells, in r²SCAN and in PBEsol. HSE06 has no fit of its own. It takes r²SCAN's, with the third order multiplied by 0.99, the ratio of the two methods' cubic forces in one shaken supercell.", "The conductivity is the lattice's alone, with three-phonon, four-phonon and natural isotope scattering, and is a mean over directions unless one is named. Relaxation times were summed over a mesh of 2,535 wavevectors, except in the three lowest branches, which our own script summed over 6,000 distinct ones that crowd towards Γ. There the three- and four-phonon rates are interpolated, with the three-phonon ones near Γ calculated on meshes two and four times as fine. For longer waves than were calculated, both are taken to fall as the square of the frequency. What the full solution of the Boltzmann equation adds to the relaxation times' result was taken from a mesh of 441 wavevectors, and the tunnelling between branches was added."], "known_error": "This method missed our pass mark against measurements at 300 K. For 11 impurities that give few free carriers, r²SCAN's added thermal resistivity is typically off by a factor of 1.6, either way, where the mark was 1.5. The worst three are off by 2.5 to 3, and the conductivity itself typically by 22%. Of 21 pairs of their samples that differ clearly, 15 are in the right order. A twelfth impurity gave no result. No oxide is in that check. It's much worse for dopants that give free carriers. For five in Si, 3C-SiC and GaN, the measured added resistivity is typically four times r²SCAN's, and can be far more, probably because the carriers' own scattering is left out. So these values aren't those of a crystal with that many free carriers. The change in the force constants is cut off beyond the nearest atoms, in every method alike. Against r²SCAN's own forces for a frozen sound wave, on ten dopants, that put the bonds' part of the scattering off by about 10% in the middle of the acoustic band, and by a typical factor of 1.5 (2.7 at worst) at the lowest frequencies tested, either way. Against published calculations of 12 defects, r²SCAN's added resistivity is within 40% for nine. For three shallow dopants it's about two to four times smaller than theirs, which we haven't explained."}, "results": {"r²SCAN": {"mean_conductivity_at_300_K_without_free_carriers_W_per_m_K": {"pure": 38.8, "1e17 per cm³": 38.8, "1e18 per cm³": 38.7, "1e19 per cm³": 37.3, "1e20 per cm³": 29.3, "1e21 per cm³": 15.3}, "defects_per_cm3_that_lower_it_by": {"a tenth": 2.9e+19, "half": 4.8e+20}, "with_1e20_defects_per_cm3": {"fall_at_300_K_percent": 25, "added_thermal_resistivity_at_300_K_m_K_per_kW": 8.4, "other_conductivities_W_per_m_K": {"across c, at 300 K": {"pure": 38.9, "with_defects": 29.7}, "along c, at 300 K": {"pure": 38.7, "with_defects": 28.6}, "at 200 K": {"pure": 76.0, "with_defects": 49.3}, "at 400 K": {"pure": 26.5, "with_defects": 21.6}, "at 600 K": {"pure": 16.7, "with_defects": 14.8}, "with boundaries that limit free paths to 20 nm, at 300 K": {"pure": 13.3, "with_defects": 10.4}, "with boundaries that limit free paths to 100 nm, at 300 K": {"pure": 22.5, "with_defects": 16.4}, "with boundaries that limit free paths to 1000 nm, at 300 K": {"pure": 32.2, "with_defects": 23.3}}, "below_which_half_of_the_heat_is_carried_by_relaxation_times_at_300_K": {"frequency_THz": {"pure": 5.1}, "free_path_nm": {"pure": 53}}, "mean_scattering_rates_of_phonons_at_300_K_per_ns": {"2 THz": {"by_the_defects": 1.2, "in_the_pure_crystal": 33}, "3 THz": {"by_the_defects": 5.9, "in_the_pure_crystal": 75}, "4 THz": {"by_the_defects": 20, "in_the_pure_crystal": 130}, "6 THz": {"by_the_defects": 160, "in_the_pure_crystal": 260}, "8 THz": {"by_the_defects": 190, "in_the_pure_crystal": 360}, "12 THz": {"by_the_defects": 220, "in_the_pure_crystal": 350}}}, "lowest_resonance": {"frequency_THz": 7.4}, "the_neighbours_of_the_empty_site": [{"to": "3 O", "distance_Å": 2.01}, {"to": "3 O", "distance_Å": 2.13}], "Al's_neighbours_in_the_pure_crystal": [{"to": "3 O", "distance_Å": 1.85, "stretching_constant_eV_per_Å2": 6.7}, {"to": "3 O", "distance_Å": 1.97, "stretching_constant_eV_per_Å2": 1.5}]}, "HSE06": {"mean_conductivity_at_300_K_without_free_carriers_W_per_m_K": {"pure": 36.7, "1e17 per cm³": 36.7, "1e18 per cm³": 36.5, "1e19 per cm³": 35.3, "1e20 per cm³": 27.9, "1e21 per cm³": 14.6}, "defects_per_cm3_that_lower_it_by": {"a tenth": 3e+19, "half": 5e+20}, "with_1e20_defects_per_cm3": {"fall_at_300_K_percent": 24, "added_thermal_resistivity_at_300_K_m_K_per_kW": 8.6, "other_conductivities_W_per_m_K": {"across c, at 300 K": {"pure": 36.7, "with_defects": 28.2}, "along c, at 300 K": {"pure": 36.6, "with_defects": 27.2}, "at 200 K": {"pure": 71.3, "with_defects": 46.5}, "at 400 K": {"pure": 25.2, "with_defects": 20.6}, "at 600 K": {"pure": 15.9, "with_defects": 14.1}, "with boundaries that limit free paths to 20 nm, at 300 K": {"pure": 12.9, "with_defects": 10.1}, "with boundaries that limit free paths to 100 nm, at 300 K": {"pure": 21.5, "with_defects": 15.7}, "with boundaries that limit free paths to 1000 nm, at 300 K": {"pure": 30.5, "with_defects": 22.3}}, "below_which_half_of_the_heat_is_carried_by_relaxation_times_at_300_K": {"frequency_THz": {"pure": 5.1}, "free_path_nm": {"pure": 51}}, "mean_scattering_rates_of_phonons_at_300_K_per_ns": {"2 THz": {"by_the_defects": 1.3, "in_the_pure_crystal": 35}, "3 THz": {"by_the_defects": 6.5, "in_the_pure_crystal": 80}, "4 THz": {"by_the_defects": 22, "in_the_pure_crystal": 140}, "6 THz": {"by_the_defects": 170, "in_the_pure_crystal": 280}, "8 THz": {"by_the_defects": 190, "in_the_pure_crystal": 380}, "12 THz": {"by_the_defects": 230, "in_the_pure_crystal": 380}}}, "lowest_resonance": {"frequency_THz": 7.3}, "the_neighbours_of_the_empty_site": [{"to": "3 O", "distance_Å": 2.01}, {"to": "3 O", "distance_Å": 2.11}], "Al's_neighbours_in_the_pure_crystal": [{"to": "3 O", "distance_Å": 1.85, "stretching_constant_eV_per_Å2": 6.4}, {"to": "3 O", "distance_Å": 1.97, "stretching_constant_eV_per_Å2": 1.4}]}, "PBEsol": {"mean_conductivity_at_300_K_without_free_carriers_W_per_m_K": {"pure": 35.9, "1e17 per cm³": 35.9, "1e18 per cm³": 35.8, "1e19 per cm³": 34.6, "1e20 per cm³": 27.4, "1e21 per cm³": 14.4}, "defects_per_cm3_that_lower_it_by": {"a tenth": 3e+19, "half": 5.1e+20}, "with_1e20_defects_per_cm3": {"fall_at_300_K_percent": 24, "added_thermal_resistivity_at_300_K_m_K_per_kW": 8.7, "other_conductivities_W_per_m_K": {"across c, at 300 K": {"pure": 36.1, "with_defects": 27.8}, "along c, at 300 K": {"pure": 35.5, "with_defects": 26.4}, "at 200 K": {"pure": 69.5, "with_defects": 45.7}, "at 400 K": {"pure": 24.7, "with_defects": 20.3}, "at 600 K": {"pure": 15.6, "with_defects": 13.8}, "with boundaries that limit free paths to 20 nm, at 300 K": {"pure": 12.7, "with_defects": 10.0}, "with boundaries that limit free paths to 100 nm, at 300 K": {"pure": 21.2, "with_defects": 15.6}, "with boundaries that limit free paths to 1000 nm, at 300 K": {"pure": 29.9, "with_defects": 22.0}}, "below_which_half_of_the_heat_is_carried_by_relaxation_times_at_300_K": {"frequency_THz": {"pure": 5.0}, "free_path_nm": {"pure": 49}}, "mean_scattering_rates_of_phonons_at_300_K_per_ns": {"2 THz": {"by_the_defects": 1.3, "in_the_pure_crystal": 36}, "3 THz": {"by_the_defects": 6.5, "in_the_pure_crystal": 81}, "4 THz": {"by_the_defects": 22, "in_the_pure_crystal": 140}, "6 THz": {"by_the_defects": 160, "in_the_pure_crystal": 280}, "8 THz": {"by_the_defects": 180, "in_the_pure_crystal": 360}, "12 THz": {"by_the_defects": 230, "in_the_pure_crystal": 380}}}, "lowest_resonance": {"frequency_THz": 7.2}, "the_neighbours_of_the_empty_site": [{"to": "3 O", "distance_Å": 2.01}, {"to": "3 O", "distance_Å": 2.12}], "Al's_neighbours_in_the_pure_crystal": [{"to": "3 O", "distance_Å": 1.86, "stretching_constant_eV_per_Å2": 6.4}, {"to": "3 O", "distance_Å": 1.97, "stretching_constant_eV_per_Å2": 1.6}]}}, "agreement": "At 300 K, 1e20 of these defects per cm³ lower the mean conductivity by 25% in r²SCAN, 24% in HSE06 and 24% in PBEsol. So the methods agree closely on the added resistivity, whose largest value is 1.04 times the smallest. The lowest resonance is at 7.4 THz in r²SCAN, 7.3 THz in HSE06 and 7.2 THz in PBEsol.", "structure": {"host": {"cell_in_Å": {"r²SCAN": {"a": 4.754, "c": 12.98}, "HSE06": {"a": 4.751, "c": 12.973}, "PBEsol": {"a": 4.773, "c": 13.008}}, "sites_in_r²SCAN": [["Al", "12c", 0.0, 0.0, 0.1482], ["O", "18e", 0.3063, 0.0, 0.25]], "starting_structure": "a measured one from the Crystallography Open Database"}, "nearby_atoms_in_r²SCAN_in_Å_from_the_empty_site_with_x_along_a_and_y_in_the_plane_of_a_and_b": [["O", 1.02, 1.49, -0.89], ["O", -1.8, 0.14, -0.89], ["O", 0.78, -1.63, -0.89], ["O", 1.55, -0.01, 1.45], ["O", -0.76, 1.35, 1.45], ["O", -0.78, -1.33, 1.45], ["Al", 0.0, 0.0, 2.44], ["Al", -2.21, 1.28, 0.46], ["Al", 0.0, -2.56, 0.46], ["Al", 2.21, 1.28, 0.46]]}, "notes": {"on all the methods": ["These values are for this defect alone, spread at random, with no clusters or precipitates. The higher concentrations may be far more than the crystal can dissolve.", "A charged defect comes with free carriers or with other defects that balance its charge, and their own scattering is left out, as is any heat that carriers conduct. For a shallow dopant, the free carriers can scatter more than the dopant does.", "The charge's pull on the ions is included only within the supercell. In 16 tests in r²SCAN, carrying it on to 11 Å by Coulomb's law typically raised the added resistivity by about 10% (from −4 to +21%), so it's probably a little low here, unless other charges screen that pull. The rates at the lowest frequencies typically rose by half, and at most nearly threefold, while some others fell. In 56 more tests it moved the lowest resonance by over 10% in about a tenth, and at most by a factor of two.", "Spin–orbit coupling is left out.", "In r²SCAN, the added resistivity at 1e20 per cm³ changes by 0.31% without the finest mesh of wavevectors, by relaxation times, and by 56% if the second neighbours' own force constants come from the strain alone. So the change in the bonds reaches far, and some of it probably lies beyond the atoms that were moved.", "One of the pure crystal's shear moduli can be found from its long waves in two ways, which elasticity requires to agree. As speeds of sound, they differ by 7% in r²SCAN, probably from errors in the supercell's most distant force constants. ", "The pure crystal's own force constants and scattering rates were calculated once beforehand, in 304 core-hours, which the runs below leave out.", "VASP prints its BRMIX warning once in a charged cell's first, rough run, since that starts from neutral atoms' density. That one is harmless."]}, "run_times": ["r²SCAN relaxation in VASP, 4 runs (79 to 159 atoms): 408 to 755 s each on 16 vCPUs (AMD EPYC, Intel Xeon).", "r²SCAN force constants in VASP, 2 runs (79 to 159 atoms): 898 to 1,399 s each on 16 vCPUs (AMD EPYC, Intel Xeon).", "the change in the force constants, and the supercell's stability, 4 runs: 1 to 2 s each on 4 vCPUs (AMD EPYC, Intel Xeon).", "the T-matrix, and the Boltzmann equation in phono3py, 3 runs: 245 to 276 s each on 16 vCPUs (AMD EPYC).", "the scattering's phase shifts, for any resonances, 3 runs: 64 to 71 s each on 16 vCPUs (AMD EPYC, Intel Xeon).", "HSE06 relaxation in VASP (79 atoms): 520 s on 16 vCPUs (AMD EPYC).", "HSE06 force constants in VASP (79 atoms): 2,206 s on 16 vCPUs (AMD EPYC).", "PBEsol relaxation in VASP (79 atoms): 104 s on 16 vCPUs (AMD EPYC).", "PBEsol force constants in VASP (79 atoms): 220 s on 16 vCPUs (Intel Xeon)."]}